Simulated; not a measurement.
{"formula": "FeV2O6", "space_group": "P4_2nm", "property": "Bader charges", "method": {"name": "r²SCAN+U (U = 2.5 eV on Fe and 1 eV on V), with Bader's analysis of the density", "program": "our DFT code", "known_error": "In our tests on over 100 crystals, our DFT code's and VASP's mean charges of an element differed by 0.01 e in the median, and by about 0.3 e at most, in perchlorates, where our DFT code's match a calculation with all the electrons."}, "notes": ["Sites are numbered by element in the order of the structure's list, and are given only where an element's atoms differ by 0.05 e or more.", "A Bader charge is not an oxidation state: in a salt it's usually smaller, and in an alloy it also counts how the atoms share the space.", "Our own script averages the atoms' charges, and gives any maximum of the density on a bond between two like atoms of a non-metal or metalloid to those atoms.", "The remaining notes are on the crystal's structure and ground state.", "In our tests on oxides, the gap in r²SCAN with a U missed measured ones by 0.5 eV on average, and was about as often too wide as too narrow.", "r²SCAN+U can choose the wrong magnetic order, or give one to a crystal that really has none.", "With a U, an order of the d orbitals can distort a crystal far more than it really does."], "structure": {"cell": {"a": 4.504, "c": 8.801}, "sites": [["Fe", "2a", 0, 0, 0], ["V", "2a", 0, 0, 0.3315], ["V", "2a", 0, 0, 0.6578], ["O", "4c", 0.1918, 0.1918, 0.5099], ["O", "4c", 0.206, 0.206, 0.829], ["O", "4c", 0.2081, 0.2081, 0.1737]], "relaxed_in": "r²SCAN+U (U = 2.5 eV on Fe and 1 eV on V)", "starting_structure": "a guess, made by putting other elements into another crystal's structure, and relaxing or resizing it with learned potentials"}, "values": {"mean_charges_e": {"Fe": 1.97, "V": 2.33, "O": -1.1}, "charges_of_unlike_sites_e": {"V1": 2.24, "V2": 2.41, "O1": -1.08, "O2": -1.13, "O3": -1.1}, "mean_basin_volumes_Å3": {"Fe": 7.4, "V": 6.5, "O": 11.5}}, "ground_state": {"method": "r²SCAN+U", "program": "our DFT code", "energy_above_hull_meV_per_atom": 60, "magnetic_order": "antiferromagnetic"}, "notes_on_the_results": {"notes": ["The remaining notes are on the crystal's structure and ground state.", "The crystal's relaxation began in space group P4_2/mnm with 18 atoms in the primitive cell, and didn't keep that symmetry.", "Another structure of this formula, one from the Materials Project in space group C2/c, lies 44 meV per atom below the crystal."]}, "run_times": {"this_property": ["Our DFT code, r²SCAN+U single point with Bader charges (36 atoms, 147 k-points, spin-polarised): 68 s on 16 vCPUs (Intel Xeon)."]}}